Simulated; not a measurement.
{"formula": "Sn4Sb2P", "space_group": "R-3m", "property": "optical response and colour of a metal", "method": {"name": "r²SCAN+rVV10", "program": "dft", "known_error": "In our tests on 21 metals, its reflectance near 633 nm missed the measured one by 4 percentage points in the median, but by 19 to 28 in copper, TiN and AuAl₂, and in an earlier test by 38 in VN."}, "notes": ["The spectrum is that of independent particles, without local fields or spin–orbit coupling. The free electrons' damping isn't calculated, but taken as 0.1 eV. The transitions between bands are smeared by 0.1 eV, and their lifetimes, which would smooth peaks and dips, are left out.", "A reflectance is a flat surface's at normal incidence, and the colour is that of its mirror reflection in daylight. They and ε are means over polarisations. The film is free-standing and has that mean ε, and the sunlight is AM1.5G. The sphere is far smaller than the wavelength, and a value for a range is a mean over photon energy.", "The lowest plasmon is taken as the first energy at which ε₁ rises through zero with an ε₂ under 2, or under 5 if that zero is sharp. The strongest peak of energy loss can lie far higher. Over 8 eV ε₁ often grazes zero, so the plasmon can be many eV wide, and another zero could have counted. Its energy hasn't been tested against measurement."], "structure": {"cell": {"a": 4.212, "c": 36.912}, "sites": [["Sn", "6c", 0, 0, 0.1377], ["Sn", "6c", 0, 0, 0.2941], ["Sb", "6c", 0, 0, 0.4277], ["P", "3a", 0, 0, 0]], "relaxed_in": "r²SCAN+rVV10", "starting_structure": "a calculated one, made by putting other elements into a structure from the Materials Project or the Crystallography Open Database and relaxing it with the learned potential PET-OMat"}, "values": {"unscreened_plasma_energy_of_free_electrons_eV": 4.95, "least_unscreened_plasma_energy_over_polarisations_eV": 3.66, "polarisation_of_plasmon_and_onset": "across c", "lowest_plasmon_eV": 14.92, "interband_onset_eV": null, "reflectance_percent": {"450 nm": 80, "550 nm": 79, "633 nm": 78, "650 nm": 77}, "permittivity_at_633_nm": {"ε1": -29, "ε2": 39}, "interband_ε2": {"0.5 eV": 40, "0.75 eV": 41, "1 eV": 70, "1.25 eV": 104, "1.5 eV": 79, "2 eV": 37, "3 eV": 9.9, "5 eV": 4.9}, "plasmonic_quality_−ε1/ε2_at_633_nm": 0.73, "colour_CIELAB": {"L*": 91, "a*": -1, "b*": -1, "C*": 1}, "sunlight_absorbed_by_an_opaque_piece_percent": 23, "daylight_through_a_10_nm_film_percent": 10, "width_of_hyperbolic_range_eV": 0.0, "absorption_of_a_small_sphere_in_water_um2_per_um3": {"400 to 700 nm": 6.5, "700 to 1350 nm": 1.6}, "mean_interband_ε2_from_800_to_2500_nm": 70}, "ground_state": {"method": "r²SCAN+rVV10", "program": "dft", "energy_above_hull_meV_per_atom": 24, "magnetic_order": "none"}, "notes_on_the_results": {"notes": ["The free electrons' plasma energy is 4.95 eV (5.5 across c and 3.7 along c). The plasmon is given for light polarised across c, where the crystal conducts best. That polarisation's ε₁ first rises through zero at 0.71 eV, but with an ε₂ of 47 that is too damped to count as a plasmon. The lowest zero that is sharp, or has little loss, is the plasmon at 14.92 eV.", "Up to 8 eV, the mean ε₂ of the transitions between bands has local peaks of 106 at 1.3 eV and 5.7 at 5.5 eV. For light polarised across c, the ε₂ of the transitions between bands is already over 1 at 0.3 eV, the lowest energy that is looked at, so no onset is given. A clear window, in which it stays under 1 just above the plasmon, is looked for only where the plasmon lies under 5 eV.", "At 633 nm, depending on the polarisation, it reflects 79% across c and 75% along c, a contrast of 4 points.", "Between 0.5 and 5 eV, a small sphere of it in water absorbs with its most prominent peak at 4.75 eV, where its cross-section for each volume is 139 μm² per μm³ and ε is −3.5 + 3.7i for the polarisation that absorbs most. The sphere's plasmon needs ε₁ near −3.5 and a small ε₂.", "From 0.42 eV to 0.71 eV, ε₁ is negative for one polarisation and positive for another, and that is the widest of several such stretches. But to count as hyperbolic it has to be larger in size than ε₂ in both, and no such range is 0.05 eV wide. Within that stretch it comes nearest at 0.60 eV, where ε is −34 + 50i across c and 29 + 43i along c."]}, "run_times": {"this_property": ["r²SCAN+rVV10 single point with independent-particle optics (7 atoms, 392 k-points, 99 bands, k·p interpolation between the k-points): 74 s on 4 vCPUs (AMD EPYC)."]}}